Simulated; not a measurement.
{"formula": "La3Rh7As4", "space_group": "C2/m", "property": "plasma frequency and Fermi velocity", "method": {"name": "r²SCAN", "program": "The DFT code and BoltzTraP2 26.3.1", "known_error": "In our tests on 28 metals, its plasma frequencies missed the measured ones by 13% in the median and were mostly too high, most of all in the magnets Fe and FeSn, at 1.7 and 2.6 times the measured."}, "notes": ["BoltzTraP2 interpolated the bands from 1829 irreducible k-points. The sums over the Fermi surface are at 300 K, without spin–orbit coupling. The plasma frequency is Drude's, unscreened. All electrons are taken to have one mean free path λ, which isn't calculated. Correlations that make electrons heavier are left out."], "structure": {"cell": {"a": 15.747, "b": 4.122, "c": 9.624, "beta": 125.79}, "sites": [["La", "2a", 0, 0, 0], ["La", "4i", 0.3327, 0, 0.3385], ["Rh", "2c", 0, 0, 0.5], ["Rh", "4i", 0.1684, 0, 0.4231], ["Rh", "4i", 0.3011, 0, 0.958], ["Rh", "4i", 0.494, 0, 0.7287], ["As", "4i", 0.1107, 0, 0.8321], ["As", "4i", 0.3342, 0, 0.7226]], "relaxed_in": "r²SCAN", "starting_structure": "a calculated one from the Alexandria database"}, "values": {"plasma_frequency_eV": 2.36, "rms_fermi_velocity_1e5_m_per_s": 2.47, "resistivity_times_mean_free_path_1e-16_ohm_m2": 23.5, "lowest_plasma_frequency_eV": 2.17, "highest_plasma_frequency_eV": 2.63, "resistivity_times_mean_free_path_along_best_axis_1e-16_ohm_m2": 18.7, "resistivity_times_mean_free_path_along_worst_axis_1e-16_ohm_m2": 29.8}, "ground_state": {"method": "r²SCAN", "program": "dft", "energy_above_hull_meV_per_atom": 54, "magnetic_order": "none"}, "notes_on_the_results": {"notes": ["The plasma frequency is 2.63 eV at 8° from [10−1], 2.26 along b and 2.17 at 25° from [101], with a root mean square of 2.36. On their own k-mesh, these sums have 0.63 states per eV and atom at the Fermi level.", "The resistivity times λ is 18.7 × 10⁻¹⁶ Ω m² at 10° from [10−1], 24.9 along b and 29.8 at 22° from [101], with a harmonic mean of 23.5."]}, "run_times": {"this_property": ["r²SCAN single point with band energies, 8 runs (14 atoms, 200 k-points): from 14 s (bands at 85 k-points) to 53 s (bands at 914 k-points) on 16 vCPUs (AMD EPYC), summing to 5.2 min.", "BoltzTraP2, band interpolation and Boltzmann transport, 4 runs (14 atoms, 7 bands): from 2 s (85 irreducible k-points) to 17 s (1,829 irreducible k-points) on 4 vCPUs (AMD EPYC), summing to 26 s.", "Together these used 85 vCPU-minutes."]}}